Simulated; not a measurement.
{"formula": "CrFe3As4", "space_group": "Pm", "property": "magnetic moments under pressure", "method": {"name": "r²SCAN, from cells of slightly less and more volume with the shape and atoms relaxed, at 0 K", "program": "dft", "known_error": "In our tests of r²SCAN on three strongly magnetic metals, the net moment's fall with pressure was within 12% of the measured one in two of them, but three times too small in YFe₂, and in 29 crystals whose d ln m/d ln V was 1 or more, another meta-GGA found no magnetic order in half, and typically differed by a factor of two in the rest."}, "notes": ["The remaining notes are on the crystal's structure and ground state.", "r²SCAN puts the magnetic metals Cr, Fe and Co too low in energy beside many of their compounds, so one that has been made can seem unstable, most of all where that element is among its competing phases.", "r²SCAN can give a metal moments that are too large, or that the real one lacks, and can choose the wrong order."], "caution": "The crystal's structure or ground state is in some doubt; see the notes after the results.", "values": {"log_moment_slope_with_log_volume": 1.67, "hydrostatic_bulk_modulus_GPa": 71.8}, "structure": {"cell": {"a": 5.532, "b": 3.465, "c": 6.203, "beta": 89.55}, "sites": [["Cr", "1a", 0, 0, 0], ["Fe", "1a", 0.4987, 0, 0.9193], ["Fe", "1b", 0.488, 0.5, 0.5073], ["Fe", "1b", 0.9912, 0.5, 0.4128], ["As", "1a", 0.2012, 0, 0.6312], ["As", "1a", 0.7047, 0, 0.2942], ["As", "1b", 0.2939, 0.5, 0.14], ["As", "1b", 0.7827, 0.5, 0.7858]], "relaxed_in": "r²SCAN", "starting_structure": "a calculated one from the Materials Project"}, "ground_state": {"method": "r²SCAN", "program": "dft", "energy_above_hull_meV_per_atom": 49, "magnetic_order": "antiferromagnetic"}, "notes_on_the_results": {"notes": ["With 2% less and more volume (steps of 0.02 in ln V), and the shape and atoms relaxed, in the same magnetic order, the pressure changes by +1.47 and −1.41 GPa, which is a bulk modulus of 71.8 GPa. Each 1% of volume changes a by 0.23%, b by 0.43% and c by 0.33%, and the angles too.", "The integral of the spin density's size, which is 1.40 μB per atom, changes by −3.52% when squeezed and by +3.17% when stretched, so d ln m/d ln V is 1.67.", "The remaining notes are on the crystal's structure and ground state.", "Against the structure on which the magnetic orders were first compared, the lowest one's relaxation strains the crystal by up to 2.0% and shifts atoms by up to 0.11 Å."]}, "run_times": {"this_property": ["r²SCAN relaxation in a fixed cell, 9 runs (16 atoms, 360 k-points, spin-polarised): from 49 s (3 steps) to 2.6 min (5 steps) on 16 vCPUs, summing to 16 min."]}}